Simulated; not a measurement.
{"formula": "GaGeO3", "space_group": "P-31m", "property": "effective masses", "method": {"name": "r²SCAN without spin–orbit coupling or phonons, as the bare bands' conductivity masses, averaged over each edge's carriers at 300 K", "program": "The DFT code and BoltzTraP2 26.3.1", "known_error": "In our tests against HSE06 with spin–orbit coupling, r²SCAN's mean masses were 8% off for the electrons of 12 semiconductors and 13% off for the holes of nine, which were mostly too light."}, "notes": ["A carrier's mass is the harmonic mean over directions.", "The distance to the next band is the least at one k-point, among the states within 0.1 eV of the edge.", "Coordinates of k are in the reciprocal axes of the conventional cell.", "The remaining notes are on the crystal's structure and ground state.", "The gap in r²SCAN is typically 20 to 30% too narrow, by our tests."], "structure": {"cell": {"a": 4.956, "c": 5.845}, "sites": [["Ga", "2c", "1/3", "2/3", 0], ["Ge", "2e", 0, 0, 0.2933], ["O", "6k", 0.3378, 0, 0.1868]], "relaxed_in": "r²SCAN", "starting_structure": "a calculated one from the Alexandria database"}, "values": {"electron_mass_mₑ": 0.3, "electron_masses_by_direction_mₑ": {"in the ab plane": 0.34, "along c": 0.24}, "electron_density_of_states_mass_mₑ": 0.3, "effective_density_of_conduction_states_at_300_K_per_cm3": 4.1e+18, "conduction_bottom_at": "A", "distance_to_the_next_conduction_band_eV": 3.14, "hole_mass_mₑ": 0.94, "hole_masses_by_direction_mₑ": {"in the ab plane": 1.9, "along c": 0.46}, "hole_density_of_states_mass_mₑ": 1.9, "effective_density_of_valence_states_at_300_K_per_cm3": 6.5e+19, "valence_top_at": "near k = (0.67, −0.33, 0.29)", "distance_to_the_next_valence_band_eV": 0.87}, "ground_state": {"method": "r²SCAN", "program": "dft", "energy_above_hull_meV_per_atom": 44, "magnetic_order": "none"}, "run_times": {"this_property": ["r²SCAN single point with band energies, 2 runs (10 atoms, 81 k-points): 4 s (bands at 34 k-points) and 5 s (bands at 69 k-points) on 4 vCPUs (AMD EPYC).", "r²SCAN single point with band energies, 4 runs (10 atoms, 81 k-points): from 3 s (bands at 212 k-points) to 14 s (bands at 320 k-points) on 16 vCPUs, summing to 28 s.", "BoltzTraP2, band interpolation and Boltzmann transport (10 atoms, 2 bands, 528 irreducible k-points): 41 s on 4 vCPUs (AMD EPYC).", "Together these used 11 vCPU-minutes."]}}